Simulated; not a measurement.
{"series": "AlN with 12 Sc on cation sites, in a cell of 48 formula units, stress-free", "what_changes": "the dopants' arrangement", "about": "These values are gathered from the members' own records, and the series may have further members that aren't given here. A pair of members is compared in the methods that have both. The methods disagree on it if two put it in opposite orders, each by more than any stated margin, and it's otherwise too close to tell if one is within that margin. Signs are counted likewise. A percentage is null where the mean size is within the margin. Agreement between methods doesn't show that they're right.", "quantities": [{"quantity": "the rock salt phase's energy over the wurtzite phase's, in meV per formula unit", "methods_and_checks": ["DFT, from structures that the learned potential PET-MAD proposed. Each semilocal functional has its own relaxations, and any other method is a single point on those of r²SCAN+rVV10. Rock salt's cations are always quasi-random. The nearest checks against measurements follow, for r²SCAN+rVV10. The dopant's share past which rock salt is lower than wurtzite, against where it first appears in films: 33% off on 4 values (mark 25%). This missed our marks. It's 49% against 35 to 40% in AlScN, 37% against 58% in ZnMgO, and 19% against 30% in AlCrN."], "members": [{"member": "in quasi-random arrangement 1", "r²SCAN+rVV10": 157.7, "r²SCAN": 202.4, "PBEsol": 74.5, "LDA": 53.4, "HSE06": 160.3}, {"member": "in quasi-random arrangement 2", "r²SCAN+rVV10": 167.7, "r²SCAN": 212.3, "PBEsol": 83.7, "LDA": 63.2, "HSE06": 169.8}, {"member": "in quasi-random arrangement 3", "r²SCAN+rVV10": 147.4, "r²SCAN": 192.1, "PBEsol": 66.5, "LDA": 45.6, "HSE06": 149.8}, {"member": "in quasi-random arrangement 4", "r²SCAN+rVV10": 153.4, "r²SCAN": 198.1, "PBEsol": 70.8, "LDA": 49.5, "HSE06": 156.0}, {"member": "filling adjacent basal planes in turn", "r²SCAN+rVV10": 90.4, "r²SCAN": 136.2, "PBEsol": 19.8, "LDA": -2.6, "HSE06": 92.2}, {"member": "confined to every second basal plane", "r²SCAN+rVV10": 122.8, "r²SCAN": 168.0, "PBEsol": 45.7, "LDA": 23.8, "HSE06": 125.5}, {"member": "filling whole columns along c", "r²SCAN+rVV10": 169.0, "r²SCAN": 213.7, "PBEsol": 84.3, "LDA": 63.4, "HSE06": 171.3}], "agreement": {"margin": 2.0, "all methods": {"on_each_member's_sign": {"agree": 6, "disagree": 1}, "on_each_pair's_order": {"agree": 20, "disagree": 0, "too_close_to_tell": 1}}, "r²SCAN against r²SCAN+rVV10": {"on_each_member's_sign": {"agree": 7, "disagree": 0}, "on_each_pair's_order": {"agree": 20, "disagree": 0, "too_close_to_tell": 1}, "mean_difference": 44.9, "mean_absolute_difference_as_percent_of_the_mean_size": 31.2, "mean_absolute_difference_in_changes_between_members_as_percent_of_their_mean_size": 1.4}, "PBEsol against r²SCAN+rVV10": {"on_each_member's_sign": {"agree": 7, "disagree": 0}, "on_each_pair's_order": {"agree": 20, "disagree": 0, "too_close_to_tell": 1}, "mean_difference": -80.4, "mean_absolute_difference_as_percent_of_the_mean_size": 55.8, "mean_absolute_difference_in_changes_between_members_as_percent_of_their_mean_size": 17.4}, "LDA against r²SCAN+rVV10": {"on_each_member's_sign": {"agree": 6, "disagree": 1}, "on_each_pair's_order": {"agree": 20, "disagree": 0, "too_close_to_tell": 1}, "mean_difference": -102.0, "mean_absolute_difference_as_percent_of_the_mean_size": 70.6, "mean_absolute_difference_in_changes_between_members_as_percent_of_their_mean_size": 15.3}, "HSE06 against r²SCAN+rVV10": {"on_each_member's_sign": {"agree": 7, "disagree": 0}, "on_each_pair's_order": {"agree": 20, "disagree": 0, "too_close_to_tell": 1}, "mean_difference": 2.36, "mean_absolute_difference_as_percent_of_the_mean_size": 1.6, "mean_absolute_difference_in_changes_between_members_as_percent_of_their_mean_size": 1.2}}}, {"quantity": "the wurtzite phase's gap, in eV", "methods_and_checks": ["DFT, from structures that the learned potential PET-MAD proposed. Each semilocal functional has its own relaxations, and any other method is a single point on those of r²SCAN+rVV10. The gap counts a defect's level. The nearest checks against measurements follow. The HSE06 gap, against AlScN, AlBN, AlYN and ZnMgO films: 12% off on 13 values (mark 10%); the changes are 39% off; 7 of 8 go the right way. This missed our marks."], "members": [{"member": "in quasi-random arrangement 1", "r²SCAN+rVV10": 3.93, "r²SCAN": 3.97, "PBEsol": 3.43, "LDA": 3.4, "HSE06": 4.81}, {"member": "in quasi-random arrangement 2", "r²SCAN+rVV10": 4.09, "r²SCAN": 4.12, "PBEsol": 3.58, "LDA": 3.56, "HSE06": 4.95}, {"member": "in quasi-random arrangement 3", "r²SCAN+rVV10": 4.03, "r²SCAN": 4.07, "PBEsol": 3.51, "LDA": 3.49, "HSE06": 4.92}, {"member": "in quasi-random arrangement 4", "r²SCAN+rVV10": 3.95, "r²SCAN": 3.99, "PBEsol": 3.48, "LDA": 3.45, "HSE06": 4.83}, {"member": "filling adjacent basal planes in turn", "r²SCAN+rVV10": 3.41, "r²SCAN": 3.44, "PBEsol": 3.01, "LDA": 2.97, "HSE06": 4.31}, {"member": "confined to every second basal plane", "r²SCAN+rVV10": 3.93, "r²SCAN": 3.95, "PBEsol": 3.5, "LDA": 3.48, "HSE06": 4.86}, {"member": "filling whole columns along c", "r²SCAN+rVV10": 3.85, "r²SCAN": 3.87, "PBEsol": 3.39, "LDA": 3.36, "HSE06": 4.76}], "agreement": {"margin": 0.03, "all methods": {"on_each_member's_sign": {"agree": 7, "disagree": 0}, "on_each_pair's_order": {"agree": 15, "disagree": 0, "too_close_to_tell": 6}}, "r²SCAN against r²SCAN+rVV10": {"on_each_member's_sign": {"agree": 7, "disagree": 0}, "on_each_pair's_order": {"agree": 18, "disagree": 0, "too_close_to_tell": 3}, "mean_difference": 0.0314, "mean_absolute_difference_as_percent_of_the_mean_size": 0.8, "mean_absolute_difference_in_changes_between_members_as_percent_of_their_mean_size": 4.5}, "PBEsol against r²SCAN+rVV10": {"on_each_member's_sign": {"agree": 7, "disagree": 0}, "on_each_pair's_order": {"agree": 16, "disagree": 0, "too_close_to_tell": 5}, "mean_difference": -0.47, "mean_absolute_difference_as_percent_of_the_mean_size": 12.1, "mean_absolute_difference_in_changes_between_members_as_percent_of_their_mean_size": 23.1}, "LDA against r²SCAN+rVV10": {"on_each_member's_sign": {"agree": 7, "disagree": 0}, "on_each_pair's_order": {"agree": 17, "disagree": 0, "too_close_to_tell": 4}, "mean_difference": -0.497, "mean_absolute_difference_as_percent_of_the_mean_size": 12.8, "mean_absolute_difference_in_changes_between_members_as_percent_of_their_mean_size": 20.7}, "HSE06 against r²SCAN+rVV10": {"on_each_member's_sign": {"agree": 7, "disagree": 0}, "on_each_pair's_order": {"agree": 17, "disagree": 0, "too_close_to_tell": 4}, "mean_difference": 0.893, "mean_absolute_difference_as_percent_of_the_mean_size": 23.0, "mean_absolute_difference_in_changes_between_members_as_percent_of_their_mean_size": 12.0}}}, {"quantity": "the barrier to uniform reversal by the layered hexagonal structure, in meV per formula unit", "methods_and_checks": ["DFT, from structures that the learned potential PET-MAD proposed. Each semilocal functional has its own relaxations, and any other method is a single point on those of r²SCAN+rVV10. A barrier is its top over the starting state, so it leaves out the larger climb from any lower structure on the way. Barriers have no measured values. The nearest checks against measurements follow, for r²SCAN+rVV10. The steepest slope of a uniform reversal's energy against its polarisation, in stress-free cells, against alloy films' coercive fields: 4.0 times as large on 9 values (mark 50%). This missed our marks. In clamped AlScN it's 6 times. Films switch by nuclei and moving walls. That slope's relative changes, against those of coercive fields: the changes are 39% off; 12 of 14 go the right way. This met our marks."], "members": [{"member": "in quasi-random arrangement 1", "r²SCAN+rVV10": 117.4, "r²SCAN": 126.8, "PBEsol": 85.4, "LDA": 79.8, "HSE06": 115.3}, {"member": "in quasi-random arrangement 2", "r²SCAN+rVV10": 111.7, "r²SCAN": 121.0, "PBEsol": 80.5, "LDA": 75.0, "HSE06": 109.8}, {"member": "in quasi-random arrangement 3", "r²SCAN+rVV10": 106.5, "r²SCAN": 115.5, "PBEsol": 77.2, "LDA": 71.9, "HSE06": 104.7}, {"member": "in quasi-random arrangement 4", "r²SCAN+rVV10": 113.6, "r²SCAN": 123.0, "PBEsol": 82.3, "LDA": 76.7, "HSE06": 111.4}, {"member": "filling adjacent basal planes in turn", "r²SCAN+rVV10": 149.9, "r²SCAN": 158.8, "PBEsol": 117.5, "LDA": 114.0, "HSE06": 146.2}, {"member": "confined to every second basal plane", "r²SCAN+rVV10": 135.3, "r²SCAN": 145.1, "PBEsol": 101.4, "LDA": 96.4, "HSE06": 130.7}, {"member": "filling whole columns along c", "r²SCAN+rVV10": 137.1, "r²SCAN": 147.5, "PBEsol": 100.3, "LDA": 94.9, "HSE06": 132.9}], "agreement": {"margin": 2.0, "all methods": {"on_each_member's_sign": {"agree": 7, "disagree": 0}, "on_each_pair's_order": {"agree": 19, "disagree": 0, "too_close_to_tell": 2}}, "r²SCAN against r²SCAN+rVV10": {"on_each_member's_sign": {"agree": 7, "disagree": 0}, "on_each_pair's_order": {"agree": 19, "disagree": 0, "too_close_to_tell": 2}, "mean_difference": 9.46, "mean_absolute_difference_as_percent_of_the_mean_size": 7.6, "mean_absolute_difference_in_changes_between_members_as_percent_of_their_mean_size": 3.1}, "PBEsol against r²SCAN+rVV10": {"on_each_member's_sign": {"agree": 7, "disagree": 0}, "on_each_pair's_order": {"agree": 19, "disagree": 0, "too_close_to_tell": 2}, "mean_difference": -32.4, "mean_absolute_difference_as_percent_of_the_mean_size": 26.0, "mean_absolute_difference_in_changes_between_members_as_percent_of_their_mean_size": 14.3}, "LDA against r²SCAN+rVV10": {"on_each_member's_sign": {"agree": 7, "disagree": 0}, "on_each_pair's_order": {"agree": 19, "disagree": 0, "too_close_to_tell": 2}, "mean_difference": -37.5, "mean_absolute_difference_as_percent_of_the_mean_size": 30.2, "mean_absolute_difference_in_changes_between_members_as_percent_of_their_mean_size": 14.7}, "HSE06 against r²SCAN+rVV10": {"on_each_member's_sign": {"agree": 7, "disagree": 0}, "on_each_pair's_order": {"agree": 19, "disagree": 0, "too_close_to_tell": 2}, "mean_difference": -2.93, "mean_absolute_difference_as_percent_of_the_mean_size": 2.4, "mean_absolute_difference_in_changes_between_members_as_percent_of_their_mean_size": 7.2}}}, {"quantity": "the barrier on the lowest free path found, in meV per formula unit", "methods_and_checks": ["DFT, from structures that the learned potential PET-MAD proposed. Each semilocal functional has its own relaxations, and any other method is a single point on those of r²SCAN+rVV10. A barrier is its top over the starting state, so it leaves out the larger climb from any lower structure on the way. On a free path the rows of atoms needn't reverse in step, so its barrier depends on the cell's size. The main method is r²SCAN+rVV10. The other methods have only the saddle that is highest in the main one. Barriers have no measured values. The nearest checks against measurements follow, for r²SCAN+rVV10. The steepest slope of a uniform reversal's energy against its polarisation, in stress-free cells, against alloy films' coercive fields: 4.0 times as large on 9 values (mark 50%). This missed our marks. In clamped AlScN it's 6 times. Films switch by nuclei and moving walls. That slope's relative changes, against those of coercive fields: the changes are 39% off; 12 of 14 go the right way. This met our marks."], "members": [{"member": "in quasi-random arrangement 1", "r²SCAN+rVV10": 75.2, "r²SCAN": 73.2, "PBEsol": 71.4, "LDA": 73.4, "HSE06": 72.3}, {"member": "in quasi-random arrangement 2", "r²SCAN+rVV10": 71.1, "r²SCAN": 68.8, "PBEsol": 68.0, "LDA": 70.1, "HSE06": 68.1}, {"member": "in quasi-random arrangement 3", "r²SCAN+rVV10": 70.7, "r²SCAN": 67.4, "PBEsol": 69.0, "LDA": 71.9, "HSE06": 67.1}, {"member": "in quasi-random arrangement 4", "r²SCAN+rVV10": 64.6, "r²SCAN": 62.7, "PBEsol": 62.1, "LDA": 63.7, "HSE06": 61.7}, {"member": "filling adjacent basal planes in turn", "r²SCAN+rVV10": 69.1, "r²SCAN": 65.1, "PBEsol": 66.3, "LDA": 69.8, "HSE06": 63.7}, {"member": "confined to every second basal plane", "r²SCAN+rVV10": 77.6, "r²SCAN": 75.3, "PBEsol": 72.8, "LDA": 75.4, "HSE06": 73.5}, {"member": "filling whole columns along c", "r²SCAN+rVV10": 76.3, "r²SCAN": 74.1, "PBEsol": 73.3, "LDA": 75.7, "HSE06": 73.4}], "agreement": {"margin": 2.0, "all methods": {"on_each_member's_sign": {"agree": 7, "disagree": 0}, "on_each_pair's_order": {"agree": 13, "disagree": 0, "too_close_to_tell": 8}}, "r²SCAN against r²SCAN+rVV10": {"on_each_member's_sign": {"agree": 7, "disagree": 0}, "on_each_pair's_order": {"agree": 16, "disagree": 0, "too_close_to_tell": 5}, "mean_difference": -2.57, "mean_absolute_difference_as_percent_of_the_mean_size": 3.6, "mean_absolute_difference_in_changes_between_members_as_percent_of_their_mean_size": 15.5}, "PBEsol against r²SCAN+rVV10": {"on_each_member's_sign": {"agree": 7, "disagree": 0}, "on_each_pair's_order": {"agree": 15, "disagree": 0, "too_close_to_tell": 6}, "mean_difference": -3.1, "mean_absolute_difference_as_percent_of_the_mean_size": 4.3, "mean_absolute_difference_in_changes_between_members_as_percent_of_their_mean_size": 21.1}, "LDA against r²SCAN+rVV10": {"on_each_member's_sign": {"agree": 7, "disagree": 0}, "on_each_pair's_order": {"agree": 14, "disagree": 0, "too_close_to_tell": 7}, "mean_difference": -0.657, "mean_absolute_difference_as_percent_of_the_mean_size": 1.7, "mean_absolute_difference_in_changes_between_members_as_percent_of_their_mean_size": 26.9}, "HSE06 against r²SCAN+rVV10": {"on_each_member's_sign": {"agree": 7, "disagree": 0}, "on_each_pair's_order": {"agree": 14, "disagree": 0, "too_close_to_tell": 7}, "mean_difference": -3.54, "mean_absolute_difference_as_percent_of_the_mean_size": 4.9, "mean_absolute_difference_in_changes_between_members_as_percent_of_their_mean_size": 18.3}}}, {"quantity": "the polarisation that reverses by the layered hexagonal structure, in μC/cm²", "methods_and_checks": ["DFT, from structures that the learned potential PET-MAD proposed. Each semilocal functional has its own relaxations, and any other method is a single point on those of r²SCAN+rVV10. The nearest checks against measurements follow, for r²SCAN+rVV10. The polarisation, against the remanent one of AlScN, AlBN, AlYN, AlGdN, GaScN and ZnMgO films: 7% off on 15 values (mark 10%); the changes are 37% off; 6 of 6 go the right way. This met our marks."], "members": [{"member": "in quasi-random arrangement 1", "r²SCAN+rVV10": 116.9, "r²SCAN": 117.3, "PBEsol": 115.6, "LDA": 116.6}, {"member": "in quasi-random arrangement 2", "r²SCAN+rVV10": 116.7, "r²SCAN": 117.1, "PBEsol": 115.5, "LDA": 116.5}, {"member": "in quasi-random arrangement 3", "r²SCAN+rVV10": 117.1, "r²SCAN": 117.5, "PBEsol": 115.8, "LDA": 116.8}, {"member": "in quasi-random arrangement 4", "r²SCAN+rVV10": 116.9, "r²SCAN": 117.3, "PBEsol": 115.7, "LDA": 116.7}, {"member": "filling adjacent basal planes in turn", "r²SCAN+rVV10": 124.2, "r²SCAN": 123.9, "PBEsol": 122.6, "LDA": 124.5}, {"member": "confined to every second basal plane", "r²SCAN+rVV10": 119.7, "r²SCAN": 119.8, "PBEsol": 118.3, "LDA": 119.6}, {"member": "filling whole columns along c", "r²SCAN+rVV10": 116.6, "r²SCAN": 116.8, "PBEsol": 115.4, "LDA": 116.5}], "agreement": {"margin": 0.3, "all methods": {"on_each_member's_sign": {"agree": 7, "disagree": 0}, "on_each_pair's_order": {"agree": 11, "disagree": 0, "too_close_to_tell": 10}}, "r²SCAN against r²SCAN+rVV10": {"on_each_member's_sign": {"agree": 7, "disagree": 0}, "on_each_pair's_order": {"agree": 13, "disagree": 0, "too_close_to_tell": 8}, "mean_difference": 0.229, "mean_absolute_difference_as_percent_of_the_mean_size": 0.3, "mean_absolute_difference_in_changes_between_members_as_percent_of_their_mean_size": 10.0}, "PBEsol against r²SCAN+rVV10": {"on_each_member's_sign": {"agree": 7, "disagree": 0}, "on_each_pair's_order": {"agree": 12, "disagree": 0, "too_close_to_tell": 9}, "mean_difference": -1.31, "mean_absolute_difference_as_percent_of_the_mean_size": 1.1, "mean_absolute_difference_in_changes_between_members_as_percent_of_their_mean_size": 5.9}, "LDA against r²SCAN+rVV10": {"on_each_member's_sign": {"agree": 7, "disagree": 0}, "on_each_pair's_order": {"agree": 11, "disagree": 0, "too_close_to_tell": 10}, "mean_difference": -0.129, "mean_absolute_difference_as_percent_of_the_mean_size": 0.2, "mean_absolute_difference_in_changes_between_members_as_percent_of_their_mean_size": 7.9}}}]}